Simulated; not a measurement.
{"formula": "CsH", "space_group": "Cmcm", "property": "Bader charges", "method": {"name": "r²SCAN+rVV10, with Bader's analysis of the density", "program": "our DFT code", "known_error": "In our tests on over 100 crystals, our DFT code's and VASP's mean charges of an element differed by 0.01 e in the median, and by about 0.3 e at most, in perchlorates, where our DFT code's match a calculation with all the electrons."}, "notes": ["A Bader charge is not an oxidation state: in a salt it's usually smaller, and in an alloy it also counts how the atoms share the space.", "Our own script averages the atoms' charges, and gives any maximum of the density on a bond between two like atoms of a non-metal or metalloid to those atoms.", "The remaining notes are on the crystal's structure and ground state.", "The gap in r²SCAN+rVV10 is typically 20 to 30% too narrow, by our tests."], "caution": "The crystal's structure or ground state is in some doubt; see the notes after the results.", "values": {"mean_charges_e": {"Cs": 0.75, "H": -0.75}, "mean_basin_volumes_Å3": {"Cs": 37.9, "H": 18.5}}, "structure": {"cell": {"a": 3.911, "b": 11.507, "c": 5.014}, "sites": [["Cs", "4c", 0, 0.1208, 0.25], ["H", "4c", 0, 0.3891, 0.25]], "relaxed_in": "r²SCAN+rVV10", "starting_structure": "a calculated one from the Materials Cloud three-dimensional crystals database, as copied in the data set Massive Atomic Diversity"}, "ground_state": {"method": "r²SCAN+rVV10", "program": "our DFT code", "energy_above_hull_meV_per_atom": 16, "magnetic_order": "none"}, "notes_on_the_results": {"notes": ["The remaining notes are on the crystal's structure and ground state.", "The crystal lies 16 meV per atom above another structure of this formula, one from the Materials Project in space group Pm-3m.", "Another structure of this formula, a measured one (COD 9008622) in space group Fm-3m, lies 9 meV per atom below the crystal."]}, "run_times": {"this_property": ["Our DFT code, r²SCAN+rVV10 single point with Bader charges (4 atoms, 320 k-points): 8 s on 4 vCPUs (AMD EPYC)."]}}